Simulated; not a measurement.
{"formula": "NaMoCl6", "space_group": "P4_2/m", "property": "magnetic ground state among collinear orders", "method": {"name": "r²SCAN+U+rVV10 (U = 2.7 eV on Mo)", "program": "dft", "known_error": "On oxides and halides with a U in our tests, it told rightly whether a magnet has a net moment or is an antiferromagnet in 158 of 184, missed measured ordered moments by 0.3 μB on average, and gave an order to 10 of 11 that really have none. Its competing phases and elements may have used any of our builds. Put on one zero, their energies agreed within 0.13 meV per atom in nine of ten, but about one magnetic run in fifty ended in another state."}, "notes": ["The moments are spins alone, and a site's is that within a sphere whose radius is about 0.4 of its atom's shortest bond. That holds only a third to three quarters of a 4d or 5d ion's spin."], "caution": "Some of these results are doubtful; see the notes after them.", "values": {"magnetic_order": "antiferromagnetic", "kind_of_order_is_decided_in_this_method": true, "net_moment_μB_per_formula_unit": 0.0, "site_moments_μB": {"Mo": [0.77, -0.77]}, "list_of_orders": [{"order": "the ground state's order (spins opposed in all of the Mo–Mo pairs at 6.19 Å and half at 6.84 Å)", "energy_meV_per_magnetic_atom": -2.0}, {"order": "parallel spins", "energy_meV_per_magnetic_atom": 0}, {"order": "spins opposed in half of the Mo–Mo pairs at 6.19 Å and half at 6.84 Å", "energy_meV_per_magnetic_atom": 0.6}, {"order": "spins opposed in none of the Mo–Mo pairs at 6.19 Å and half at 6.84 Å", "energy_meV_per_magnetic_atom": 0.9}]}, "structure": {"cell": {"a": 6.185, "c": 10.525}, "sites": [["Na", "2e", 0, 0, 0.25], ["Mo", "2c", 0, 0.5, 0], ["Cl", "4j", 0.2146, 0.1845, 0], ["Cl", "8k", 0.2247, 0.6497, 0.1549]], "relaxed_in": "r²SCAN+U+rVV10 (U = 2.7 eV on Mo)", "starting_structure": "a calculated one from the Open Quantum Materials Database"}, "ground_state": {"method": "r²SCAN+U+rVV10", "program": "dft", "energy_above_hull_meV_per_atom": 24}, "notes_on_the_results": {"notes": ["By their coarse meshes of k-points, the list's energies can be several meV off.", "Another structure of this formula, one built by analogy with a form of NaNbCl₆, in space group P2_1/c, lies 10 meV per atom below the crystal.", "Spins are opposed in all of the Mo–Mo pairs at 6.19 Å and in half at 6.84 Å. The spins form alternating (110) layers, 4.4 Å apart. With its spins parallel, the net moment is 1.00 μB per formula unit, which counts the spin outside the spheres too.", "This is the lowest state found from six collinear starts. The list's distances and energies, per Mo, are from rougher runs with fewer k-points, on the structure relaxed from parallel spins. With the full k-points, and relaxed only where that promised a gain, this state lies 2.0 meV per Mo below parallel spins. Relaxing this order promised next to no gain, so its structure is the one to which the parallel start relaxed. The list leaves out further states, from +1.7 up.", "The electrons with a U may settle in several states, and this is the lowest that a search found in this cell.", "The gap in r²SCAN+U+rVV10 may be too narrow, but a U on Mo or W can also open a gap in a crystal that is really a metal."]}}